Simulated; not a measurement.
{"film": "amorphous InGaZnO₄ of low density (5.24 g/cm³)", "defect": "one added H", "method": "Plane-wave PAW DFT in VASP 6.6.1, with the potentials In_d, Ga_d_GW, Zn, O and H, at 450 eV, in a periodic amorphous cell of about 72 metal atoms, made self-consistent at the one k-point (¼, ¼, ¼). Each run begins with a rough one in PBEsol, which in a charged cell gives a BRMIX warning, as it starts from neutral atoms. Every run is a single point at a structure that r²SCAN relaxed in our DFT code, in a cell that a learned potential had quenched. A defect's structure is a minimum from a search about one site. It needn't be the lowest there, nor its charge the stable one. The cell has one defect for about 100 O, and a uniform background cancels any charge. Its O are matched to the perfect film's by the least movement, which also names any vacant site, and a distance from the defect is from the nearest of that site and its H. The O K edge is the absorption of X-rays by one O's 1s electron, in the dipole approximation, as the mean of three polarisations. The cell is made self-consistent, without spin, with a whole 1s electron or half of one taken from that O and from the cell, in the meta-GGA r²SCAN or LAK. With that density held, the empty levels are found at four special k-points. A line's energy is its level, plus the cost in total energy of the whole hole in the same functional, plus one constant for each method, which puts crystalline ZnO's highest peak at 537.6 eV, the median of seven published spectra, which span 1.1 eV. Lines are Gaussians, 1 eV wide at half height, and there are no vibrations or excitations of a second electron. Everything is for 528 to 548 eV. The edge is where the cross-section first reaches 0.25 Mb, the mean energy is weighted by it, and a peak is a maximum that stands out by 3% of the highest. An initial-state shift is the depth of r²SCAN's 1s level with no hole, less the mean in the perfect cell. For that, the levels of the half of the atoms that lie furthest from the defect are aligned with the perfect cell's. The O is the hydroxyl's, or at a vacancy the one within 4 Å whose level the vacancy changes most, up or down. It's compared with the O at the same site of the perfect film. A film's spectrum would be the mean over all its O. The initial-state shifts aren't corrected for the charged defect's periodic images or background. In, Ga and Zn count as bonded to O within 2.65, 2.35 and 2.5 Å, and to H within 2.45, 2.2 and 2.25, and H to O within 1.3.", "film's_making": "The film is modelled by 8 cubic, periodic and stoichiometric cells of 168 atoms, with no surface and no hydrogen of their own. A learned potential cooled each from a melt, at 10 K/ps from 1,900 to 700 K, in a swollen box that it then released, which left it less dense, with wider voids. r²SCAN relaxed the cells to zero pressure, though a cube keeps a shear stress of about 1 GPa, and aged them: it put a vacancy (neutral, and +2) or a proton at each O, or a hydride beside each metal atom, relaxed, undid that and relaxed again, and kept any form that was over 0.04 eV lower with no O–O or metal–metal bond. A wider search can still find lower ones. A sputtered or ALD film isn't made so, and its structure may differ.", "known_errors": "At three sites in r²SCAN with a whole hole, a 3×3×3 mesh in place of the four k-points changed the cross-section by 1% on average, and moved the edge and peaks by at most 0.1 eV, though a faint peak can come or go. No larger cell was tried, and no second code has repeated a spectrum.", "lab_check": "Six measured peaks of crystalline β-Ga₂O₃, In₂O₃ and Mg(OH)₂ were compared with our nearest ones. On the scale that we had fixed beforehand, from the highest peaks of ZnO and MgO, r²SCAN's with a whole hole were 1.0 eV off on average, or 30% of the peaks' spacing, which misses our bar of 15%. That matched different peaks of MgO, so after seeing the spectra we set the scale here on ZnO alone. On it the miss is 0.5 eV (15%) with a whole hole in either functional, which is no fresh test. Half a hole does as well on the oxides, but gives no separate first peak in the hydroxide. The heights weren't checked, and we found no measured spectrum of a film like these or of a defect.", "series": "O K edges: added H atoms in amorphous InGaZnO₄ of low density (5.24 g/cm³)", "cell": {"name": "cell 7, site 142", "atoms_with_no_defect": "In24 Ga24 Zn24 O96", "side_Å": 13.43, "film's_density_g/cm³": 5.24}, "charge": "+1", "hydrogen_is": "a hydroxyl", "atoms_within_4_Å_of_the_defect_or_described_below,_by_their_numbers_in_this_cell,_xyz_in_Å": "H 168: 0.00 0.00 0.00; O 138: 0.43 -0.50 -0.73; O 103: -1.12 1.17 1.20; Ga 47: -0.92 -1.24 -1.79; Zn 58: 1.85 0.66 -1.32; O 106: 1.05 2.43 -0.36; O 161: -2.41 -0.99 -0.79; O 92: 1.13 0.92 2.56; In 5: -2.97 0.46 0.64; O 86: 2.55 -1.30 1.30; Ga 38: -0.65 1.08 3.02; Ga 43: 1.61 -0.82 2.79; In 20: -0.20 3.18 1.18; O 90: 0.33 -2.24 2.70; O 115: -0.10 -3.55 0.37; Zn 48: -1.34 -2.89 1.67; Ga 44: 0.61 2.94 -2.12; O 74: -1.14 -0.53 -3.48; O 142: 3.58 0.87 -0.49; O 136: 1.59 1.64 -2.95; O 87: -1.18 2.58 -2.43; O 113: -2.83 -1.62 1.91; O 131: -0.43 -2.89 -2.52; In 4: 1.77 -3.29 1.27", "O": "atom 138", "is": "a hydroxyl's O", "neighbours_(and_how_many_O_each_metal_has)": "Ga at 1.86 Å (4 O), Zn at 1.92 Å (4 O); H at 0.982 Å", "from_the_defect_Å": 0.98, "in_the_perfect_film": "Ga at 1.85 Å (5 O), Zn at 1.85 Å (4 O), In at 2.11 Å (5 O)", "moved_from_there_Å": 0.68, "initial-state_shift_in_r²SCAN_eV": 0.83, "of_which_the_change_from_the_perfect_film_eV": 1.17, "absorption_in_the_perfect_film": {"cross-section_in_Mb_at_every_0.5_eV_from_528_eV": {"r²SCAN, whole hole": "0.00 0.00 0.00 0.00 0.00 0.00 0.02 0.07 0.14 0.24 0.43 0.68 0.87 0.92 0.97 1.24 1.41 1.20 0.97 0.86 0.70 0.58 0.51 0.44 0.40 0.41 0.40 0.37 0.33 0.31 0.30 0.29 0.31 0.34 0.34 0.30 0.29 0.31 0.34 0.31 0.29", "r²SCAN, half a hole": "0.00 0.00 0.00 0.00 0.01 0.02 0.05 0.09 0.14 0.21 0.33 0.51 0.63 0.68 0.83 1.14 1.39 1.41 1.41 1.28 1.07 0.88 0.71 0.61 0.59 0.58 0.56 0.50 0.43 0.39 0.36 0.36 0.40 0.40 0.36 0.33 0.34 0.37 0.33 0.30 0.32", "LAK, whole hole": "0.00 0.00 0.00 0.00 0.00 0.01 0.03 0.08 0.16 0.29 0.48 0.70 0.89 0.97 1.01 1.25 1.33 1.06 0.89 0.80 0.66 0.56 0.47 0.40 0.37 0.38 0.37 0.36 0.33 0.31 0.29 0.28 0.31 0.35 0.33 0.30 0.30 0.32 0.32 0.28 0.29"}, "peaks_in_eV_(and_Mb)": {"r²SCAN, whole hole": "535.9 (1.41), 544.7 (0.35), 547.0 (0.34)", "r²SCAN, half a hole": "536.9 (1.41), 544.2 (0.41)", "LAK, whole hole": "535.8 (1.35), 544.6 (0.35)"}, "edge_eV": {"r²SCAN, whole hole": 532.52, "r²SCAN, half a hole": 532.71, "LAK, whole hole": 532.38}, "mean_energy_eV": {"r²SCAN, whole hole": 538.34, "r²SCAN, half a hole": 538.72, "LAK, whole hole": 538.25}}, "absorption_with_the_defect": {"cross-section_in_Mb_at_every_0.5_eV_from_528_eV": {"r²SCAN, whole hole": "0.00 0.00 0.00 0.00 0.00 0.00 0.00 0.00 0.00 0.01 0.04 0.09 0.18 0.31 0.51 0.79 1.08 1.50 1.78 1.65 1.40 1.21 1.06 0.84 0.66 0.57 0.54 0.50 0.46 0.42 0.37 0.34 0.32 0.31 0.32 0.34 0.37 0.36 0.32 0.31 0.33", "r²SCAN, half a hole": "0.00 0.00 0.00 0.00 0.00 0.00 0.00 0.00 0.01 0.02 0.05 0.08 0.13 0.22 0.34 0.47 0.60 0.74 0.92 1.17 1.27 1.36 1.62 1.62 1.32 1.02 0.89 0.82 0.77 0.65 0.55 0.49 0.44 0.41 0.39 0.43 0.45 0.42 0.38 0.37 0.41", "LAK, whole hole": "0.00 0.00 0.00 0.00 0.00 0.00 0.00 0.00 0.00 0.01 0.04 0.10 0.19 0.33 0.55 0.83 1.12 1.51 1.73 1.58 1.36 1.17 1.02 0.83 0.63 0.55 0.54 0.49 0.43 0.41 0.36 0.33 0.32 0.31 0.31 0.33 0.36 0.37 0.34 0.32 0.34"}, "peaks_in_eV_(and_Mb)": {"r²SCAN, whole hole": "537.0 (1.78), 546.1 (0.38)", "r²SCAN, half a hole": "539.2 (1.66), 545.9 (0.45)", "LAK, whole hole": "537.0 (1.73), 546.3 (0.37)"}, "edge_eV": {"r²SCAN, whole hole": 534.31, "r²SCAN, half a hole": 534.64, "LAK, whole hole": 534.24}, "mean_energy_eV": {"r²SCAN, whole hole": 539.36, "r²SCAN, half a hole": 540.25, "LAK, whole hole": 539.32}}, "change_from_the_perfect_film_eV": {"edge": {"r²SCAN, whole hole": 1.79, "r²SCAN, half a hole": 1.93, "LAK, whole hole": 1.87}, "mean energy": {"r²SCAN, whole hole": 1.02, "r²SCAN, half a hole": 1.53, "LAK, whole hole": 1.07}}, "run_times": ["r²SCAN ground state, with core levels and field gradients, in VASP, 2 runs (168 to 169 atoms): 525 to 809 s each on 16 vCPUs (AMD EPYC).", "r²SCAN single point with a core hole, and its absorption at that density, in VASP, 2 runs (168 to 169 atoms): 2,362 to 2,957 s each on 16 vCPUs (AMD EPYC).", "r²SCAN single point with half a core hole, and its absorption at that density, in VASP, 2 runs (168 to 169 atoms): 1,728 to 2,208 s each on 16 vCPUs (AMD EPYC, Intel Xeon).", "LAK single point with a core hole, and its absorption at that density, in VASP, 2 runs (168 to 169 atoms): 1,924 to 3,806 s each on 16 vCPUs (AMD EPYC, Intel Xeon).", "LAK ground state, with core levels and field gradients, in VASP, 2 runs (168 to 169 atoms): 810 to 1,109 s each on 16 vCPUs (AMD EPYC)."]}